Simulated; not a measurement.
{"property": "binding energies and charge levels of a defect pair", "host": "silicon", "formula": "Si", "space_group": "Fd-3m", "defect": "Ge on a site of Si next to N on a site of Si", "symbol": "Ge_Si–N_Si", "method": "The defects' values and the gaps are calculated by DFT, and not measured. The main ones are the hybrid HSE06's, with r²SCAN's beside them where those were obtained. The program is the DFT code, a plane-wave PAW code, at 420 eV, with one mean-value k-point in each supercell. In every functional the cell is held at r²SCAN's lattice, and the host's sites and the distances between them are r²SCAN's. At each charge r²SCAN relaxed many starts in the small cell (sites, bonds made or broken, spins and random moves), and the best of those in the main cell. HSE06 then relaxed the best few at the charges that might be stable, with further starts where a carrier might settle on one atom. In the main cell the lowest states' energies add r²SCAN's change from that k-point to a 2×2×2 mesh. Charged cells have Kumagai and Oba's correction (Phys. Rev. B 89, 195205), by our own code, with the static permittivity. Band edges are the perfect crystal's in the same functional, a hybrid's from a coarse mesh plus r²SCAN's change to a fine one, and they aren't shifted to the measured gap. As a check of the size, r²SCAN's lowest structures were relaxed again in the large cell. There is no spin–orbit coupling, dispersion term or vibrational energy. Each run's spin is collinear and fixed. Open shells with no net spin were tried only on dangling bonds in a covalent crystal, or where some moments had turned over by themselves. Holes on separate anions were mostly tried only with parallel spins, so their net spin is undecided.", "known_error": "Against 60 measured levels of pairs, most of them in Si and none a deep one in an oxide, this method's HSE06 missed by 0.09 eV on average and by at most 0.42, so close levels or spins may be in the wrong order, and 14 of the 60 came out metastable or at or beyond a band's edge. Against 18 measured binding energies HSE06 missed by 0.21 eV on average and by at most 0.74, nearly always binding too strongly. Other functionals' values weren't checked against measurements. Levels in wide-gap oxides and nitrides are probably less sure, since they move with the share of exact exchange. The large cell moved about 95% of r²SCAN's levels and bindings by 0.09 eV or less, though it tends to move a layered host's further. Searching 61 defects again, with three times the random moves, found a lower state in HSE06 for 5 of them, by 0.2 to 0.5 eV, and at 7 of 183 stable charges.", "definitions": "The two parts are nearest neighbours of their kinds of site, and an interstitial lies beside its partner or on an atom beside it. A binding energy is the separate parts' energy less the pair's, so it's positive where they attract. At a fixed charge the parts share it in the cheapest way that their counted states allow, which may leave a hole (h⁺) or an electron (e⁻) to the crystal. At a given Fermi level each has its own stable charge, and electrons come and go at that level. A neutral defect is the lowest of its neutral state and its charged ones with their carriers given to the crystal, at the band's edge or self-trapped. Each charge has the lowest sites, shape and spin that were found for it, so a level may join states on unlike sites. Levels are thermodynamic. Stable charges, structures and unlabelled values are HSE06's. A level at or just beyond an edge is of a localised state, and may lie inside the real gap, above all where HSE06's is too narrow. Another functional's values are for the same charges, from its own valence band, and may lie outside its own gap. They're left out where no such state was obtained in it, or its lowest isn't counted. A state isn't counted if a carrier has over 30% of its weight spread on the far half of the atoms, so shallow, hydrogen-like levels are missing, and such a donor or acceptor shows as charged across the gap. Nor is one in which the host breaks down at an extreme charge, by joining its anions with more holes than the parts bring or by further atoms leaving their sites, though most that have a milder charge's shape do count, as do most pairs with v_O at +2. Such states weren't searched in full. A state's energy is its cell's less the perfect cell's, with its electrons exchanged at the valence band's top and no reservoir for its atoms. Its nearest atoms are in Å from its middle. An atom's moment is the spin in its share of the cell, which can be a neighbour's dangling bond's. A small v is a vacancy.", "notes_with_values_in_HSE06_unless_they_name_another_method": [], "band_gap_eV": {"HSE06": 1.14, "r2SCAN": 0.77}, "binding_energies": {"at_fixed_charge": [{"reaction": "Ge_Si(0) + N_Si(+1) → Ge_Si–N_Si(+1)", "binding_eV": {"HSE06": 0.02, "r2SCAN": 0.02, "r2SCAN_in_the_large_cell": 0.02}}, {"reaction": "Ge_Si(0) + N_Si(0) → Ge_Si–N_Si(0)", "binding_eV": {"HSE06": 0.16, "r2SCAN": 0.15, "r2SCAN_in_the_large_cell": 0.15}}, {"reaction": "Ge_Si(0) + N_Si(-1) → Ge_Si–N_Si(-1)", "binding_eV": {"HSE06": 0.21, "r2SCAN": 0.21, "r2SCAN_in_the_large_cell": 0.21}}], "by_fermi_level_in_HSE06": [{"fermi_level": "the valence band's top", "reaction": "Ge_Si(0) + N_Si(+1) → Ge_Si–N_Si(+1)", "binding_eV": {"HSE06": 0.02}}, {"fermi_level": "mid-gap", "reaction": "Ge_Si(0) + N_Si(0) → Ge_Si–N_Si(0)", "binding_eV": {"HSE06": 0.16}}, {"fermi_level": "the conduction band's bottom", "reaction": "Ge_Si(0) + N_Si(-1) → Ge_Si–N_Si(-1)", "binding_eV": {"HSE06": 0.21}}], "between_neutral_defects_in_HSE06": {"binding_eV": {"HSE06": 0.16}, "with_their_carriers_in_the_crystal": []}, "further_apart_in_r2SCAN": {"charge": 1, "about": "Some pairings beyond nearest neighbours, on the nearest pair's kinds of site, each relaxed once at its spin, with no search. A negative energy means that it's bound more strongly.", "pairings": [{"sites_apart_Å": 3.85, "energy_above_the_nearest_pair_eV": {"r2SCAN": 0.0}}, {"sites_apart_Å": 4.52, "energy_above_the_nearest_pair_eV": {"r2SCAN": 0.03}}, {"sites_apart_Å": 5.45, "energy_above_the_nearest_pair_eV": {"r2SCAN": 0.02}}]}}, "stable_charges_in_HSE06": [1, 0, -1], "charge_transition_levels": [{"transition": "(+1/0)", "above_valence_band_eV": {"HSE06": 0.33, "r2SCAN": 0.04, "r2SCAN_in_the_large_cell": 0.04}, "below_conduction_band_in_HSE06_eV": 0.81}, {"transition": "(0/-1)", "above_valence_band_eV": {"HSE06": 0.88, "r2SCAN": 0.63, "r2SCAN_in_the_large_cell": 0.61}, "below_conduction_band_in_HSE06_eV": 0.26}], "parts_alone": {"Ge_Si": {"stable_charges_in_HSE06": [0], "charge_transition_levels": []}, "N_Si": {"stable_charges_in_HSE06": [1, 0, -1], "charge_transition_levels": [{"transition": "(+1/0)", "above_valence_band_eV": {"HSE06": 0.47, "r2SCAN": 0.17, "r2SCAN_in_the_large_cell": 0.17}, "below_conduction_band_in_HSE06_eV": 0.68}, {"transition": "(0/-1)", "above_valence_band_eV": {"HSE06": 0.93, "r2SCAN": 0.68, "r2SCAN_in_the_large_cell": 0.67}, "below_conduction_band_in_HSE06_eV": 0.22}]}}, "states": [{"method": "HSE06, with r²SCAN's change to the finer mesh in its energy", "charge": 1, "stable_for_fermi_levels_eV": [0.0, 0.33], "net_spin_μB": 0, "structure": "One Ge lies on a 4-fold site of Si, with 1 N at 2.31 Å and 3 Si at 2.44 Å. One N lies on a 4-fold site of Si, with 3 Si at 1.96 Å and 1 Ge at 2.31 Å. Those two atoms are 2.31 Å apart.", "energy_eV": {"HSE06": -3405.804}, "of_which_Kumagai_Oba_correction_eV": 0.091, "nearest_atoms": ["Ge 0.66 -0.67 0.67", "N -0.66 0.67 -0.67", "Si -1.76 1.76 0.53", "Si -1.76 -0.53 -1.77", "Si 0.53 1.77 -1.77", "Si 2.11 -2.11 -0.66", "Si 2.11 0.66 2.11", "Si -0.66 -2.11 2.12"], "next_state_found": {"method": "HSE06, with r²SCAN's change to the finer mesh in its energy", "higher_by_eV": {"HSE06": 0.04}, "net_spin_μB": 0, "structure": "One Ge lies on a 4-fold site of Si, with 3 Si at 2.38 Å and 1 N at 3.02 Å. One N lies 0.38 Å from a 4-fold site of Si, with 3 Si at 1.87 Å. Those two atoms are 3.02 Å apart."}}, {"method": "HSE06, with r²SCAN's change to the finer mesh in its energy", "charge": 0, "stable_for_fermi_levels_eV": [0.33, 0.88], "net_spin_μB": 1, "structure": "One Ge lies on a 4-fold site of Si, with 3 Si at 2.37 to 2.38 Å. One N lies 0.58 Å from a 4-fold site of Si, with 3 Si at 1.84 Å. Those two atoms are 3.08 Å apart. Its largest moments, in μB, are 0.51 on Ge.", "energy_eV": {"HSE06": -3405.475}, "of_which_Kumagai_Oba_correction_eV": 0, "nearest_atoms": ["Ge -0.89 0.89 0.89", "N 0.89 -0.89 -0.89", "Si -0.46 -1.77 -1.77", "Si 1.77 -1.77 0.46", "Si 1.77 0.46 -1.77", "Si -2.22 2.22 -0.56", "Si 0.56 2.22 2.22", "Si -2.22 -0.56 2.22"]}, {"method": "HSE06, with r²SCAN's change to the finer mesh in its energy", "charge": -1, "stable_for_fermi_levels_eV": [0.88, 1.14], "net_spin_μB": 0, "structure": "One Ge lies on a 4-fold site of Si, with 3 Si at 2.39 to 2.40 Å and 1 N at 3.01 Å. One N lies 0.81 Å from a 4-fold site of Si, with 3 Si at 1.82 to 1.83 Å. Those two atoms are 3.01 Å apart.", "energy_eV": {"HSE06": -3404.595}, "of_which_Kumagai_Oba_correction_eV": 0.113, "nearest_atoms": ["Ge -0.86 0.88 0.86", "N 0.86 -0.88 -0.86", "Si -0.59 -1.65 -1.64", "Si 1.64 -1.65 0.59", "Si 1.63 0.59 -1.63", "Si 0.32 2.33 2.34", "Si -2.34 2.33 -0.32", "Si -2.33 -0.33 2.33", "Si 3.13 -3.14 -0.45", "Si 0.45 -3.14 -3.14", "Si 3.13 -0.45 -3.13"], "next_state_found": {"method": "HSE06", "higher_by_eV": {"HSE06": 0.52}, "net_spin_μB": 0, "structure": "One Ge lies 0.33 Å from a 4-fold site of Si, with 1 N at 1.98 Å and 3 Si at 2.40 to 2.46 Å. One N lies 0.76 Å from a 4-fold site of Si, with 2 Si at 1.79 Å and 1 Ge at 1.98 Å. Those two atoms are 1.98 Å apart."}}], "search": {"charges_tried": [-3, -2, -1, 0, 1, 2, 3], "r2SCAN_relaxations_in_the_small_cell": 391, "r2SCAN_relaxations_in_the_main_cell": 34, "HSE06_relaxations": 8}, "host_crystal": {"lattice": "relaxed in r²SCAN", "primitive_cell_Å": ["0.0000 2.7221 -2.7221", "-2.7221 -2.7221 0.0000", "0.0000 2.7221 2.7221"], "atoms_Å": ["Si -2.0415 0.6805 -2.0416", "Si -0.6805 2.0416 2.0416"], "static_permittivity_in_r2SCAN_xx_yy_zz": [11.7, 11.7, 11.7], "supercells": {"small": {"atoms": 64, "nearest_image_Å": 10.9}, "main": {"atoms": 216, "nearest_image_Å": 16.3, "matrix": [[-3, -6, -3], [-3, 0, 3], [-3, 0, -3]], "k_point": [0.23, -0.23, -0.25]}, "large": {"atoms": 512, "nearest_image_Å": 21.8}}}, "run_times": ["search of many r²SCAN relaxations, four at a time, in the small cell, 10 runs (64 atoms): 497 to 1,326 s each on 16 vCPUs (AMD EPYC).", "r²SCAN relaxation, in the main cell, 38 runs: 70 to 451 s each on 8 vCPUs (AMD EPYC, Intel Xeon).", "HSE06 band edges, in the primitive cell (2 atoms): 7 s on 32 vCPUs (AMD EPYC).", "r²SCAN band edges, in the primitive cell, 2 runs (2 atoms): 6 to 14 s each on 32 vCPUs (AMD EPYC).", "HSE06 relaxation, in the main cell, 9 runs: 7 to 20 s each on one H100.", "r²SCAN single point, in the main cell on 2×2×2 k-points, 14 runs: 86 to 308 s each on 16 vCPUs (AMD EPYC).", "r²SCAN single point, in the main cell, 4 runs: 56 to 136 s each on 8 vCPUs (AMD EPYC).", "r²SCAN relaxation, in the large cell: 113 s on 32 vCPUs (AMD EPYC).", "r²SCAN relaxation, in the large cell, 3 runs: 9 to 14 s each on one H100."]}